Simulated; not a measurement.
{"formula": "Sr4Mg3F14", "space_group": "P-62m", "property": "Pockels effect", "method": {"name": "r²SCAN perturbation theory for χ⁽²⁾, the Raman tensors, the Born charges and the vibrations at Γ, in a clamped cell at 0 K and at low optical frequency", "program": "The DFT code, with our own scripts for combining those by Veithen, Gonze and Ghosez's formula", "known_error": "In our tests on ten bulk crystals with gaps over 1.5 eV in r²SCAN, a main entry was typically 16% from the measured one and 0.6 to 1.3 times it, but three or four times off against films of AlN and GaN, and other entries were rougher."}, "notes": ["r is in Voigt's notation, with x along a and z along c. Symmetry gives the entries that aren't listed, and all change sign in the inverted crystal.", "Each largest value is over all polarisations of the light and directions of the field. The field's sense, which isn't given, is the one that makes r positive, and its parts' signs follow that.", "A field E changes the refractive index n by −n³rE/2.", "The remaining notes are on the crystal's structure and ground state.", "The gap of a halide in r²SCAN is typically 25 to 35% too narrow, by our tests."], "values": {"largest_r_pm_per_V": 0.53, "largest_n3r_pm_per_V": 1.69, "largest_n3r_over_the_permittivity_along_the_field_pm_per_V": 0.15, "of_the_largest_r": {"light_polarised": "along a", "field": "along a", "electrons_part_pm_per_V": -0.03, "ions_part_pm_per_V": 0.56, "clamped_permittivity_along_the_field": 11.4, "vibrations_that_give_most": [{"frequency_cm-1": 113, "part_pm_per_V": 0.76, "kinetic_energy": "70% on F and 21% on Sr"}, {"frequency_cm-1": 285, "part_pm_per_V": -0.19, "kinetic_energy": "88% on F"}, {"frequency_cm-1": 216, "part_pm_per_V": 0.16, "kinetic_energy": "86% on F"}]}, "r_pm_per_V": {"r11": -0.53}, "electrons_parts_pm_per_V": {"r11": 0.03}, "ions_parts_pm_per_V": {"r11": -0.56}, "refractive_indices_for_light_polarised": {"across c": 1.475, "along c": 1.466}}, "structure": {"cell": {"a": 6.674, "c": 7.169}, "sites": [["Sr", "2c", "1/3", "2/3", 0], ["Sr", "2e", 0, 0, 0.2377], ["Mg", "3g", 0.4619, 0, 0.5], ["F", "2d", "1/3", "2/3", 0.5], ["F", "3f", 0.7345, 0, 0], ["F", "3g", 0.7571, 0, 0.5], ["F", "6i", 0.3928, 0, 0.2369]], "relaxed_in": "r²SCAN", "starting_structure": "a guess, made by putting other elements into another crystal's structure, and relaxing or resizing it with learned potentials"}, "ground_state": {"method": "r²SCAN", "program": "dft", "energy_above_hull_meV_per_atom": 25, "magnetic_order": "none"}, "notes_on_the_results": {"notes": ["The electrons' response keeps r²SCAN's own gap, which is about 7.9 eV on its k-mesh, though a mesh can miss the band edges. The cell is clamped, as above its acoustic resonances, so the part that a piezoelectric strain adds is left out.", "The product n³r is largest for about the same light and field as r.", "The ratio of n³r to the clamped permittivity along the field is largest for about the same light and field as r."]}, "run_times": {"this_property": ["r²SCAN DFPT Raman tensors and χ⁽²⁾ with their ground state (21 atoms, 3×3×3 k-mesh, further k-points of its own for the field's response): 49 s on 16 vCPUs (Intel Xeon).", "r²SCAN DFPT Γ-point phonons, permittivity and Born charges with their ground state (21 atoms, 4×4×4 k-mesh, further k-points of its own for the field's response): 32 s on 16 vCPUs (AMD EPYC).", "Together these used 22 vCPU-minutes."]}}